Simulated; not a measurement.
{"formula": "Pd2ZrSn", "space_group": "Fm-3m", "property": "electron–phonon coupling and superconductivity", "method": {"name": "An attempt at harmonic phonons and their coupling to the electrons by linear response in PBEsol, with spin–orbit coupling", "program": "dft", "known_error": "In our tests on 11 heavy superconductors it gave 0.4 to 3.4 times the measured transition temperatures, and typically 0.8 times."}, "notes": ["The second relaxation has no spin–orbit coupling.", "It's in PBEsol since we don't run r²SCAN's linear response with spin–orbit coupling."], "structure": {"cell": {"a": 6.593}, "sites": [["Pd", "8c", 0.25, 0.25, 0.25], ["Zr", "4a", 0, 0, 0], ["Sn", "4b", 0.5, 0.5, 0.5]], "relaxed_in": "r²SCAN", "starting_structure": "a calculated one from the Materials Cloud three-dimensional crystals database, as copied in the data set Massive Atomic Diversity"}, "values": {"electron_phonon_coupling_lambda": null, "superconducting_temperature_K": null}, "ground_state": {"method": "r²SCAN", "program": "dft", "energy_above_hull_meV_per_atom": 47, "magnetic_order": "none"}, "notes_on_the_results": {"notes": ["No value is given. In PBEsol it has an imaginary harmonic phonon, of 4.7i meV at q = (0.67, 0.67, 0) in the reciprocal axes of the cell that is given. The crystal may distort, or be held by its atoms' own motion, or the functional may be wrong. A mode this small can also come from too few k-points. In that phonon, Pd has 74% of the atoms' mean square displacement and Sn 17%. Of the mean square motion between Pd and its nearest neighbours (Sn and Zr), 6% is along the bonds and the rest across them. For the linear response, the crystal was first relaxed again in PBEsol, where its volume is 2.1% smaller."]}, "run_times": {"this_property": ["PBEsol single point (4 atoms, 5×5×5 k-mesh): 5 s on 4 vCPUs (Intel Xeon).", "PBEsol relaxation, 2 runs (4 atoms): 8 s (8×8×8 k-mesh, 5 steps) and 15 s (14×14×14 k-mesh, 4 steps) on 4 vCPUs (Intel Xeon).", "PBEsol+SOC DFPT electron–phonon coupling with its ground state, Boltzmann resistivity and Eliashberg equations, stopped early after an imaginary phonon (4 atoms, 9×9×9 k-mesh, 3×3×3 q-mesh): 2.4 min on 60 vCPUs (Intel Xeon).", "Together these used 2.4 vCPU-hours."]}}